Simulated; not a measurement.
{"material": "amorphous SiO₂/largely crystalline HfO₂ with an oxide layer of 50% Ra and 50% Zr, at 10.9×10¹⁴ cations/cm²", "family": "thinner and thicker dipole layers between amorphous silica and largely crystalline hafnia", "design": {"dopant": "Ra", "codopant": "Zr", "share": 50, "cations": 12}, "added_cations_1e14_per_cm2": {"Ra": 5.44, "Zr": 5.44}, "method": "Learned potentials made this structure. NEP89 quenched the two films, and PET-MAD relaxed them, and then, with every mass set to 25 u, melted the middle of the stack at 5000 K, held it at 3200 K for 4.5 ps, cooled it to 1400 K in 9 ps and then to 100 K, and relaxed it. r²SCAN at 500 eV (PAW, Γ point, dipole correction) then relaxed it for up to 12 steps, towards 0.12 eV/Å. Atoms tagged 0 stayed where the potentials put them, and those tagged 2 moved as one body. The undoped stacks' and crystalline oxides' values were calculated beforehand in the DFT code, with the same PAW files. A threshold shift is the vacuum step of a blank, which is the same stack with a layer of HfO₂, less this stack's. The blank's layer has as many cations as this one. What HSE06 adds to the blank is taken from a blank with eight. No cell was tested for whether bonds still join the silica to the hafnia.", "check_against_measurements": "At this dose the method failed its check. With La, Al and Y, mean shifts from the blank were 0.37 V off, where predicting no shift gives 0.29, though the three came out in the measured order. From the stack with no layer, which wasn't the check's zero, they were 0.20 V off. The measured values were interpolated or scaled from other doses, and the other elements and quantities are unchecked at this one. No measured shift was compared for Ra. No measured shift was compared for Zr.", "limits": "There is no silicon channel, gate metal or fixed charge, and the layer was put at the interface by hand. The potentials have no explicit long-range electrostatics. PET-MAD's energies favour large dipoles more than r²SCAN's do, so it probably exaggerates differences between layers. The slab's free faces can set its gap. The melt's height is fixed by an assumed volume for each oxide, which the added thickness mostly repeats.", "note": "This is one small glass. Its step scatters from glass to glass by 0.6 to 1.2 V, depending on the layer, so only the mean of many is a prediction. A state's shares are as the DFT code divides it among the atoms, and another division would give other shares.", "zero_of_the_shifts": "The blank only adds HfO₂ to HfO₂, which should shift nothing, yet its vacuum step lies 0.41 ± 0.05 V from that of the stack with no layer, for an unknown cause. So the zero of these shifts is unsure by about that much, and those from the blank were mostly more negative than the measured ones.", "threshold_shift_of_all_cells_V": {"mean": -0.946, "standard_error": 0.072, "cells": 127, "mean_from_the_stack_with_no_layer": -0.534}, "r2SCAN": {"vacuum_step_hafnia_less_silica_eV": 0.098, "slab_gap_eV": 3.648, "highest_filled_state_shares": {"O": 0.93, "Si": 0.0, "Hf": 0.04, "Zr": 0.0, "Ra": 0.02}, "lowest_empty_state_shares": {"O": 0.63, "Si": 0.26, "Hf": 0.0, "Zr": 0.06, "Ra": 0.05}, "threshold_shift_V": -0.798, "largest_force_left_eV_per_angstrom": 0.125, "dopants": {"Ra": {"effective_coordination_number": 6.27, "oxygen_bond_angstrom": 2.811, "share_of_its_oxygens_on_Si": 0.21, "share_of_its_oxygens_on_Hf": 0.55}, "Zr": {"effective_coordination_number": 4.86, "oxygen_bond_angstrom": 2.056, "share_of_its_oxygens_on_Si": 0.3, "share_of_its_oxygens_on_Hf": 0.35}}, "Si_O_Si_bridges": 44, "oxygens_on_one_Si": 8, "O_O_bonds": 0}, "structure_from_the_learned_potentials": {"cell_angstrom": [10.5, 10.5, 32.0], "elements": "O O O O O O Si Si O Si Si O Si Si O O O Si O O O O O Si O Si O O O O O O Si O O Si Si Si O Si O O O O Si O O O Si O O Si Si Si O Si O O O Si O Si O O O Si O O O Si O O O Hf O Hf O O Hf O O O O O Hf Hf O O O O O O Hf O Hf O O O O Hf O O O O O O Hf Hf Hf Hf O O Hf O O O Hf Hf O O O Hf O O O Hf Hf Hf O Hf O O O Hf Hf O O Hf O O O O O Hf Zr O Ra Zr O O O O Zr O O Zr Ra O Zr O Ra O Ra O O Ra O O Zr O O Ra O O", "tags": "010010110101110000001111100001100101110110010101000011100010001111111111211221122212122212112112111122211112121122222122212122222121121112112111111111111111111111111111111111", "positions_angstrom": [[6.141, 8.973, 7.762], [0.206, 8.22, 12.979], [9.391, 1.949, 9.522], [10.166, 5.298, 6.716], [0.932, 7.797, 10.381], [6.963, 2.756, 8.875], [8.33, 3.186, 9.581], [8.628, 0.704, 13.145], [1.742, 6.793, 5.944], [4.627, 8.784, 10.895], [8.683, 5.002, 7.322], [8.924, 0.47, 11.587], [8.578, 3.59, 12.42], [4.377, 9.331, 15.114], [5.403, 3.307, 6.917], [3.148, 7.397, 8.121], [1.824, 9.548, 8.445], [3.17, 6.574, 6.716], [3.683, 3.306, 8.895], [4.172, 9.455, 9.512], [6.171, 8.906, 11.457], [8.334, 2.333, 13.446], [9.28, 6.625, 11.408], [3.487, 3.271, 10.504], [4.387, 7.15, 10.788], [0.199, 6.823, 6.466], [8.494, 9.266, 7.038], [4.538, 7.1, 5.988], [6.724, 8.22, 5.467], [3.663, 1.68, 10.796], [1.655, 0.408, 12.362], [7.877, 6.436, 7.101], [0.592, 8.653, 9.032], [1.194, 5.897, 12.204], [10.077, 9.801, 9.516], [9.041, 0.419, 9.973], [0.299, 7.178, 11.726], [6.606, 8.922, 13.011], [7.638, 0.006, 9.276], [7.861, 6.316, 12.099], [4.699, 8.658, 16.535], [3.407, 5.007, 6.968], [8.854, 4.558, 8.896], [7.996, 4.981, 13.078], [5.357, 8.448, 6.405], [8.712, 4.586, 16.697], [4.016, 9.436, 6.747], [2.067, 3.656, 11.202], [8.147, 7.855, 6.256], [7.968, 3.675, 6.637], [6.979, 1.038, 6.929], [7.304, 10.127, 7.75], [3.195, 0.748, 12.042], [5.206, 5.763, 10.395], [7.309, 10.297, 13.478], [4.506, 4.257, 7.883], [0.11, 7.644, 7.868], [5.345, 5.358, 8.797], [7.657, 7.61, 13.147], [3.329, 9.028, 8.196], [9.567, 7.525, 5.488], [6.842, 2.643, 7.265], [7.757, 3.37, 11.081], [3.756, 1.679, 13.262], [3.877, 9.751, 11.968], [3.503, 1.609, 14.868], [4.501, 4.456, 11.102], [9.752, 0.229, 14.159], [6.68, 6.057, 11.055], [1.091, 4.256, 12.34], [2.026, 0.989, 15.211], [3.83, 2.986, 15.596], [10.485, 3.501, 26.531], [5.952, 1.169, 19.059], [8.603, 2.645, 20.574], [10.484, 10.192, 25.006], [5.234, 9.074, 24.718], [5.188, 5.208, 20.927], [5.117, 6.549, 22.468], [5.233, 6.352, 24.519], [5.234, 3.822, 24.709], [6.982, 3.502, 26.529], [3.6, 2.418, 22.51], [8.734, 9.077, 24.713], [5.278, 1.14, 22.407], [6.984, 4.94, 24.999], [10.486, 6.308, 26.471], [10.482, 1.058, 26.483], [1.79, 2.663, 20.794], [1.733, 9.072, 24.714], [10.486, 5.194, 22.858], [6.991, 2.533, 22.613], [1.733, 7.6, 26.103], [3.528, 10.476, 22.862], [3.463, 3.837, 21.106], [8.735, 3.827, 24.717], [6.318, 7.967, 22.014], [3.466, 5.098, 22.884], [4.296, 0.882, 18.273], [7.07, 8.949, 20.481], [5.242, 1.101, 24.522], [8.734, 6.354, 24.516], [3.481, 8.748, 26.533], [7.019, 10.493, 22.909], [5.591, 10.424, 20.696], [10.36, 10.387, 22.856], [7.012, 3.956, 21.149], [1.734, 2.353, 26.108], [8.88, 6.494, 22.357], [5.233, 7.601, 26.106], [1.729, 5.199, 20.889], [0.291, 7.662, 22.127], [10.486, 4.938, 25.0], [3.484, 6.305, 26.475], [1.738, 6.349, 24.517], [10.482, 8.749, 26.53], [3.484, 10.186, 25.005], [10.338, 9.322, 21.001], [6.983, 6.308, 26.474], [6.984, 8.75, 26.532], [8.735, 1.106, 24.522], [1.814, 1.222, 22.386], [1.736, 3.82, 24.713], [1.508, 10.496, 20.856], [3.485, 3.499, 26.53], [3.485, 4.938, 25.0], [8.733, 7.604, 26.101], [5.235, 2.354, 26.104], [3.486, 1.057, 26.474], [8.633, 1.256, 22.372], [1.73, 1.1, 24.525], [7.028, 5.378, 22.789], [10.428, 2.368, 22.522], [6.984, 10.192, 25.007], [0.009, 3.81, 21.151], [8.618, 10.437, 20.711], [3.406, 6.762, 18.567], [8.734, 2.354, 26.108], [10.069, 2.394, 16.801], [3.423, 7.535, 21.923], [6.988, 1.059, 26.482], [0.305, 8.947, 19.1], [8.817, 5.125, 20.948], [1.842, 6.454, 22.454], [9.469, 7.714, 14.776], [7.354, 1.934, 17.756], [3.381, 9.16, 19.71], [8.654, 3.443, 18.356], [8.718, 7.856, 20.855], [6.908, 4.31, 19.058], [5.721, 5.988, 16.897], [10.465, 3.888, 19.109], [4.967, 5.591, 18.791], [10.202, 5.993, 14.905], [5.45, 8.614, 14.076], [1.194, 9.975, 14.111], [6.395, 3.481, 15.72], [0.346, 8.772, 15.646], [6.387, 7.919, 17.292], [1.29, 3.889, 13.892], [0.777, 6.414, 18.545], [6.862, 9.732, 18.47], [9.362, 10.366, 17.384], [1.452, 4.673, 16.63], [2.927, 8.891, 14.555], [2.902, 5.994, 14.921], [10.1, 3.744, 11.968], [6.187, 7.395, 19.243], [10.451, 4.002, 15.664], [3.741, 4.011, 19.06], [4.602, 0.425, 15.27], [2.139, 2.326, 17.986], [8.076, 8.093, 16.209], [5.414, 2.501, 20.63]]}, "structure_after_r2SCAN": {"cell_angstrom": [10.5, 10.5, 32.0], "elements": "O O O O O O Si Si O Si Si O Si Si O O O Si O O O O O Si O Si O O O O O O Si O O Si Si Si O Si O O O O Si O O O Si O O Si Si Si O Si O O O Si O Si O O O Si O O O Si O O O Hf O Hf O O Hf O O O O O Hf Hf O O O O O O Hf O Hf O O O O Hf O O O O O O Hf Hf Hf Hf O O Hf O O O Hf Hf O O O Hf O O O Hf Hf Hf O Hf O O O Hf Hf O O Hf O O O O O Hf Zr O Ra Zr O O O O Zr O O Zr Ra O Zr O Ra O Ra O O Ra O O Zr O O Ra O O", "tags": "010010110101110000001111100001100101110110010101000011100010001111111111211221122212122212112112111122211112121122222122212122222121121112112111111111111111111111111111111111", "positions_angstrom": [[6.141, 8.973, 7.762], [0.201, 8.15, 12.937], [9.391, 1.949, 9.522], [10.166, 5.298, 6.716], [0.936, 7.776, 10.352], [6.963, 2.756, 8.875], [8.338, 3.182, 9.591], [8.726, 0.633, 13.166], [1.742, 6.793, 5.944], [4.704, 8.764, 10.876], [8.683, 5.002, 7.322], [8.97, 0.458, 11.586], [8.638, 3.525, 12.474], [4.542, 9.15, 15.109], [5.403, 3.307, 6.917], [3.148, 7.397, 8.121], [1.824, 9.548, 8.445], [3.17, 6.574, 6.716], [3.683, 3.306, 8.895], [4.172, 9.455, 9.512], [6.27, 8.868, 11.388], [8.34, 2.248, 13.462], [9.325, 6.506, 11.345], [3.508, 3.237, 10.521], [4.446, 7.137, 10.743], [0.199, 6.823, 6.466], [8.494, 9.266, 7.038], [4.538, 7.1, 5.988], [6.724, 8.22, 5.467], [3.717, 1.651, 10.807], [1.773, 0.314, 12.404], [7.877, 6.436, 7.101], [0.592, 8.653, 9.032], [1.25, 5.849, 12.121], [10.077, 9.801, 9.516], [9.049, 0.419, 9.985], [0.329, 7.107, 11.701], [6.702, 8.84, 12.955], [7.638, 0.006, 9.276], [7.921, 6.223, 12.071], [4.968, 8.394, 16.479], [3.407, 5.007, 6.968], [8.854, 4.558, 8.896], [7.988, 4.909, 13.075], [5.357, 8.448, 6.405], [9.178, 4.62, 17.065], [4.016, 9.436, 6.747], [2.098, 3.594, 11.226], [8.147, 7.855, 6.256], [7.968, 3.675, 6.637], [6.979, 1.038, 6.929], [7.304, 10.127, 7.75], [3.293, 0.704, 12.07], [5.238, 5.732, 10.404], [7.423, 10.188, 13.464], [4.506, 4.257, 7.883], [0.11, 7.644, 7.868], [5.345, 5.358, 8.797], [7.743, 7.532, 13.086], [3.329, 9.028, 8.196], [9.567, 7.525, 5.488], [6.842, 2.643, 7.265], [7.842, 3.344, 11.103], [3.919, 1.591, 13.28], [3.991, 9.716, 11.967], [3.723, 1.457, 14.892], [4.545, 4.417, 11.084], [9.89, 0.186, 14.136], [6.717, 6.0, 11.038], [1.196, 4.243, 12.422], [2.23, 0.859, 15.225], [4.128, 2.796, 15.653], [10.79, 3.043, 26.494], [6.18, 0.743, 19.042], [8.926, 2.287, 20.66], [10.788, 9.733, 24.968], [5.539, 8.615, 24.681], [5.492, 4.802, 20.95], [5.451, 6.141, 22.451], [5.538, 5.893, 24.482], [5.539, 3.363, 24.672], [7.286, 3.044, 26.491], [3.93, 1.999, 22.474], [9.038, 8.618, 24.676], [5.548, 0.702, 22.367], [7.288, 4.482, 24.962], [10.791, 5.849, 26.434], [10.786, 0.6, 26.445], [2.078, 2.283, 20.839], [2.038, 8.613, 24.677], [10.785, 4.795, 22.837], [7.273, 2.022, 22.634], [2.038, 7.141, 26.065], [3.829, 10.05, 22.872], [3.742, 3.452, 21.092], [9.039, 3.368, 24.679], [7.071, 7.269, 22.188], [3.788, 4.7, 22.865], [4.538, 0.505, 18.223], [7.359, 8.654, 20.707], [5.546, 0.642, 24.484], [9.038, 5.896, 24.479], [3.785, 8.289, 26.496], [7.332, 9.926, 22.761], [5.745, 9.973, 20.686], [10.65, 9.942, 22.829], [7.296, 3.493, 21.162], [2.038, 1.894, 26.07], [9.048, 6.163, 22.263], [5.538, 7.142, 26.068], [2.044, 4.82, 20.878], [0.592, 7.243, 22.006], [10.791, 4.48, 24.962], [3.789, 5.847, 26.437], [2.043, 5.89, 24.479], [10.787, 8.291, 26.492], [3.788, 9.728, 24.967], [10.664, 8.949, 20.941], [7.288, 5.85, 26.436], [7.289, 8.292, 26.494], [9.04, 0.648, 24.484], [2.138, 0.804, 22.367], [2.04, 3.361, 24.675], [1.863, 10.087, 20.865], [3.79, 3.041, 26.492], [3.789, 4.479, 24.962], [9.038, 7.146, 26.064], [5.54, 1.896, 26.066], [3.791, 0.599, 26.437], [8.963, 0.854, 22.357], [2.034, 0.641, 24.487], [7.328, 4.803, 22.802], [10.737, 1.943, 22.551], [7.289, 9.734, 24.969], [0.312, 3.417, 21.202], [8.948, 10.091, 20.672], [3.683, 6.269, 18.284], [9.039, 1.895, 26.071], [10.091, 2.25, 16.691], [3.803, 7.118, 21.89], [7.293, 0.601, 26.444], [0.672, 8.644, 19.048], [9.104, 4.786, 20.886], [2.145, 6.075, 22.425], [9.54, 7.56, 14.738], [7.585, 1.592, 17.822], [3.572, 8.705, 19.446], [8.963, 3.13, 18.373], [9.054, 7.511, 20.668], [7.169, 3.958, 19.076], [6.066, 5.714, 16.954], [10.77, 3.402, 19.168], [5.28, 5.243, 18.84], [10.082, 5.771, 14.801], [5.529, 8.474, 13.97], [1.329, 9.852, 14.165], [6.697, 3.223, 15.858], [0.43, 8.62, 15.592], [6.606, 7.672, 17.398], [1.515, 3.901, 13.945], [0.67, 6.054, 18.68], [7.174, 9.365, 18.585], [9.569, 10.114, 17.464], [1.608, 4.477, 16.738], [3.047, 8.756, 14.648], [3.476, 5.799, 15.6], [10.18, 3.678, 12.136], [6.269, 7.132, 19.401], [10.648, 3.934, 15.701], [4.097, 3.615, 19.095], [4.802, 0.24, 15.243], [2.339, 2.039, 17.991], [8.187, 7.949, 16.197], [5.758, 2.066, 20.625]]}, "run_times": ["melt and quench of 2 cells with the learned potential PET-MAD, 64 runs (174 atoms): 2,303 to 6,166 s each on 4 vCPUs (AMD EPYC, Intel Xeon).", "r²SCAN relaxation, 127 runs (174 atoms): 258 to 2,136 s each on 16 vCPUs (AMD EPYC, Intel Xeon).", "HSE06 single point, 4 runs (174 atoms): 678 to 1,135 s each on 16 vCPUs (AMD EPYC)."]}